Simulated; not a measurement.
{"formula": "Ba7AsS5", "space_group": "Cmcm", "property": "relaxed structure and formation energy", "method": {"name": "r²SCAN+rVV10", "program": "dft", "known_error": "On compounds with a large volume per atom in our tests, it missed measured formation enthalpies by 0.06 eV per atom and volumes by 1.7% on average. Its competing phases and elements may have used any of our builds. Put on one zero, their energies agreed within 0.13 meV per atom in nine of ten, but about one magnetic run in fifty ended in another state."}, "notes": ["A learned potential took the relaxation's first steps, and DFT finished it. No distortion of lower symmetry was looked for, except any that an order of spins or orbitals brings, so the crystal may be unstable against one.", "The hull is built from a list of measured and predicted phases of these elements, in the same method. Most of those were relaxed by a learned potential and then loosely by DFT, which in a few left the potential's cell as it was.", "The states at the Fermi level are averaged over about 0.1 eV.", "A label such as Ba1 counts that element's sites, in the structure's order.", "The formation energy is relative to bcc Ba, grey As and orthorhombic S₈.", "Our list of phases has no other structure of this formula, so none was compared.", "r²SCAN+rVV10 can give a metal moments that are too large, or that the real one lacks, and can choose the wrong order."], "caution": "Some of these results are doubtful; see the notes after them.", "structure": {"cell": {"a": 4.548, "b": 14.842, "c": 26.621}, "sites": [["Ba", "4c", 0, 0.456, 0.25], ["Ba", "8f", 0, 0.089, 0.6086], ["Ba", "8f", 0, 0.1839, 0.1786], ["Ba", "8f", 0, 0.3635, 0.5356], ["As", "4c", 0, 0.7943, 0.25], ["S", "4a", 0, 0, 0], ["S", "8f", 0, 0.2737, 0.0731], ["S", "8f", 0, 0.4555, 0.6423]], "relaxed_in": "r²SCAN+rVV10", "before_relaxation": {"source": "a calculated one from the Alexandria database", "space_group": "Cmcm", "cell": {"a": 4.579, "b": 15.022, "c": 26.954}, "sites": [["Ba", "4c", 0, 0.452, 0.25], ["Ba", "8f", 0, 0.0883, 0.6068], ["Ba", "8f", 0, 0.1838, 0.1772], ["Ba", "8f", 0, 0.3634, 0.5357], ["As", "4c", 0, 0.7936, 0.25], ["S", "4a", 0, 0, 0], ["S", "8f", 0, 0.2737, 0.0731], ["S", "8f", 0, 0.4562, 0.6436]]}}, "values": {"formation_energy_eV_per_atom": -2.12, "energy_above_hull_meV_per_atom": 31, "cohesive_energy_eV_per_atom": 4.74, "band_gap_eV": 0.0, "states_at_fermi_level_per_eV_per_atom": 0.22, "unenhanced_sommerfeld_coefficient_mJ_per_K2_per_mol_of_atoms": 0.51, "density_g_per_cm3": 4.42, "volume_Å3_per_atom": 34.56, "magnetic_order": "ferromagnetic", "kind_of_order_is_decided_in_this_method": false, "net_moment_μB_per_formula_unit": 0.94, "dimensions_of_bonding": 3, "is_polar": false, "nearest_neighbours_Å": {"Ba–S": 3.11, "Ba–As": 3.31}, "neighbours": {"Ba1": "2 S at 3.15 Å and 2 As at 3.31 Å [BaS₂As₂, with angles of 87, 108 and 131°]", "Ba2": "5 S (2 at 3.15, 1 at 3.18 and 2 at 3.20 Å) and 1 As at 4.14 Å [BaS₅As octahedron, uneven bonds]", "Ba3": "3 S (1 at 3.11 and 2 at 3.22 Å) and 2 As at 3.39 Å [BaS₃As₂ square pyramid]", "Ba4": "6 S (1 at 3.15, 3 at 3.19 and 2 at 3.21 Å) [BaS₆ octahedron]", "As": "8 Ba (2 at 3.31, 4 at 3.39 and 2 at 4.14 Å)", "S1, S2 and S3": "6 Ba at 3.11 to 3.22 Å"}, "shortest_distances_of_other_pairs_Å": {"Ba–Ba": 3.8}, "lowest_mixture_of_other_formulas": [{"formula": "BaS", "space_group": "Fm-3m", "share_of_atoms": 0.692, "formation_energy_eV_per_atom": -2.448, "structure_is_from": "the Materials Project"}, {"formula": "Ba4As2S", "space_group": "I-42d", "share_of_atoms": 0.269, "formation_energy_eV_per_atom": -1.691, "structure_is_by_analogy": true}, {"formula": "Ba", "share_of_atoms": 0.038}], "energy_above_that_mixture_meV_per_atom": 31}, "notes_on_the_results": {"notes": ["Through its 0 to 2 As and 2 to 6 S, each Ba shares edges with 6 to 12 Ba, and corners with 6 to 12 Ba (Ba–S/As–Ba 87 to 180°).", "The magnetic order is undecided, since a rougher run with opposed spins, which are slight within the atomic spheres, ended near or below parallel spins and wasn't followed up.", "Its Fermi level lies about 0.3 eV above a gap of about 0.8 eV, with 2 electrons between them for every 26 atoms."]}, "run_times": {"relaxation_and_ground_state": ["The learned potential PET-MAD, first guess at the structure, which DFT may not use (26 atoms): 13 s on 4 vCPUs (AMD EPYC).", "r²SCAN+rVV10 single point, 13 runs: from 9 s (26 atoms, 40 k-points, light settings) to 56 s (52 atoms, 24 k-points, spin-polarised, light settings) on 16 vCPUs, summing to 5.2 min.", "r²SCAN+rVV10 relaxation, 2 runs (26 atoms, 48 k-points, 6 steps): 24 s and 49 s (spin-polarised) on 16 vCPUs (AMD EPYC).", "r²SCAN+rVV10 single point with band energies, 2 runs (26 atoms, 96 k-points, spin-polarised): 60 s (bands at 13 k-points) and 1.8 min (bands at 86 k-points) on 16 vCPUs (AMD EPYC).", "Together these used 2.5 vCPU-hours."]}}